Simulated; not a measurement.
{"fragment": "BH2", "formula": "BH2", "covered_by": "B*, 26 in the cell, or 23.2 a nm²", "face": "Mo(110)", "about": "Part of a network of reactions for the thermal atomic layer deposition of Mo on itself. The slab was cut from the crystal at rev-vdW-DF2's lattice (a = 3.149 Å), and is 6.7 Å thick, with its lowest 50% of atoms held. In rev-vdW-DF2's tests of this slab with Cl, CO and an adatom, a finer k-mesh than the energies' moved an energy of adsorption by up to 0.03 eV (1.5%), a wider cell (where the site was the same) by 0.02 eV (0.8%), and more held layers by 0.02 eV (0.9%), where the percentages are of those energies' mean size. ", "method": "Plane-wave PAW DFT in our DFT code. rev-vdW-DF2 made the structures and vibrations, from starts that learned potentials proposed, and r²SCAN+rVV10, optB88-vdW and RPBE are single points on those structures. optB88-vdW is close kin to rev-vdW-DF2, so their agreement shows little. RPBE has no dispersion, so it binds large fragments too weakly, to the slab and to each other. A star marks what is adsorbed. Energies are electronic, with no zero-point energy unless they say so. PET-MAD ran with D3 dispersion. The slab is Mo64, with its lowest 32 atoms held, in a cell of 1.12 nm² by 25 Å, with a dipole correction. Its k-mesh is 2×2 shifted for structures and 3×3 for energies, which are extrapolated from a Gaussian smearing of 0.2 eV. Each energy had a search for lower electronic states. rev-vdW-DF2's also tested for a magnet, and the other methods have spin only where it found one. In a bond or a structure the slab's atoms are marked (s) and the layer's (l), and z is from the slab's highest atom under the layer alone. Atoms count as bonded within 1.22 times the sum of their covalent radii plus 0.1 Å, and hollows of different stacking aren't told apart. Wavenumbers are with the slab held still, so by the reduced mass the stretch of a bond to one of its atoms is too low, by up to about half where that atom is much the lighter. The layer is held still too, so the stretch of a heavy atom's bond to one of its light atoms can be several times too low. The layer serves as the surface. Its atoms stay near their places in the lowest arrangement found in which all touch the slab, and none of the slab's moves by over about 1.8 Å. Each energy is taken against that layer alone. Whatever the equation names is added to the whole layer. Whether such a layer would form, or last at a process's temperature, isn't tested here.", "the_layer_alone_in_rev-vdW-DF2": {"copies_by_their_bonds": {"B to 3 Mo": 22, "B to 4 Mo": 4}, "contacts_of_bonding_length_between_copies": {"B–B": 40}}, "known_errors": ["Against 9 binding energies of H, O and small molecules on Ru, Rh and Ir, derived from measurements, the mean absolute error was 0.33 eV (29% of the mean size) in rev-vdW-DF2, 0.49 (43%) in r²SCAN+rVV10, 0.33 (29%) in optB88-vdW and 0.29 (25%) in RPBE. In rev-vdW-DF2, all of them were too strong. RPBE's error is mostly that of NH₃ and two alkanes, which it binds too weakly or not at all. In rev-vdW-DF2, 7 differences between them of over 0.2 eV (0.61 on average) were 25% off, and 100% had the right sign. So rev-vdW-DF2 missed our pass mark (0.2 eV and 25%, with differences under 50% off and 85% right in sign). Trends between faces are barely tested. No measured case had a halogen, a precursor or a large ligand, or was on Mo or a compound.", "That check is of clean faces. Among spectators only two values were checked, water's binding among O on Ru and CO's barrier to burning among O on Rh (with 0.44 of a layer, against the measured 0.5), and the mean absolute error was 0.18 eV (20% of the mean size) in rev-vdW-DF2, 0.33 (37%) in r²SCAN+rVV10, 0.18 (21%) in optB88-vdW and 0.27 (30%) in RPBE. These are too few for a pass.", "A lower arrangement may exist. A fragment that is no step's reactant has seldom had such a start.", "Of 161 random states and tops on covered faces, a search twice as long from another seed found one lower by over 0.1 eV for 29 (18%), by 1.12 eV at most, and only a higher one for 25. It found one for 1 of the 2 that had none.", "In 14 random cases with no spin in the narrower cells, VASP's r²SCAN+rVV10 gave the saddles' heights over their two ends within 0.008 eV of this program's on average (1.0% of their mean size), and 0.04 eV at worst."], "search": "The learned potential PET-MAD relaxed 32 starts, and then 16 changes to the lowest. Another learned potential relaxed the lowest again, with more starts. DFT relaxed 5 of the proposed structures.", "reaction": "BH3(g) → BH2* + 0.5 H2(g)", "its_energy_eV": {"covered": {"rev-vdW-DF2": -1.68, "r²SCAN+rVV10": -1.71, "optB88-vdW": -1.59, "RPBE": -1.31, "range": "0.40 eV, 25% of their mean size (0.12 eV without RPBE)", "signs": "agree"}, "clean": {"rev-vdW-DF2": -2.46, "r²SCAN+rVV10": -2.66, "optB88-vdW": -2.31, "RPBE": -2.05}}, "rise_from_the_clean_face_eV": {"rev-vdW-DF2": 0.79, "r²SCAN+rVV10": 0.95, "optB88-vdW": 0.72, "RPBE": 0.75, "range": "0.23 eV, 29% of their mean size (0.23 eV without RPBE)", "signs": "agree"}, "in_rev-vdW-DF2": {"bonded": "B to 3 B", "bonded_on_the_clean_face": "B to 4 Mo; H to 1 Mo (×2)", "bonds_to_the_slab_Å": {"B1–B(l)": [1.69, 2.1, 2.1]}, "own_bonds_Å": {"B1–H2": 1.19, "B1–H3": 1.21}, "bader_charge_e": 0.17, "bader_charges_e": {"B1": 1.25, "H2": -0.54, "H3": -0.54}, "work_function_eV": {"the_layer_alone": 5.95, "with_it": 5.94}, "structure_Å": "B1 0.00 0.00 2.96; H2 -0.77 0.55 3.68; H3 0.90 -0.64 3.45; B(l) 0.41 1.56 1.61; B(l) -1.33 -0.91 1.61; B(l) 0.20 -0.14 1.29"}, "doubts": ["Some of these results are doubtful; see the notes after them."], "notes_on_the_results": {"doubts": ["In rev-vdW-DF2 2 of 5 starts of BH2* didn't stay as they were. The lowest of those became BH* + H*, 0.57 eV below the given state, which may be short-lived."]}, "run_times": ["a search for a fragment's layers with the learned potential PET-MAD (90 atoms): 1,291 s on 16 vCPUs (AMD EPYC).", "anneals by molecular dynamics, and relaxations with a learned potential, and not DFT (90 atoms): 108 s on one shared H100.", "relaxations with a learned potential, and not DFT, 2 runs (90 to 93 atoms): 1 to 5 s each on one shared H100.", "rev-vdW-DF2 relaxation of a slab in our DFT code, 9 runs (90 to 93 atoms): 45 to 613 s each on 16 vCPUs (AMD EPYC, Intel Xeon).", "rev-vdW-DF2 single point on a slab in our DFT code, with a search for lower electronic states, 4 runs (90 to 93 atoms): 34 to 449 s each on 16 vCPUs (AMD EPYC, Intel Xeon).", "a search for a fragment's poses with the learned potential PET-MAD (93 atoms): 173 s on 16 vCPUs (Intel Xeon).", "r²SCAN+rVV10 single point on a slab in our DFT code, with a search for lower electronic states, 2 runs (90 to 93 atoms): 268 s each on 16 vCPUs (Intel Xeon).", "optB88-vdW single point on a slab in our DFT code, with a search for lower electronic states, 2 runs (90 to 93 atoms): 60 to 79 s each on 16 vCPUs (AMD EPYC, Intel Xeon).", "RPBE single point on a slab in our DFT code, with a search for lower electronic states, 2 runs (90 to 93 atoms): 53 to 146 s each on 16 vCPUs (AMD EPYC, Intel Xeon).", "rev-vdW-DF2 force constants of an adsorbate by finite differences in our DFT code (93 atoms): 454 s on 16 vCPUs (Intel Xeon)."]}